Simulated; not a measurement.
{"formula": "Y4Ru3Au", "space_group": "P4/mmm", "property": "relaxed structure and formation energy", "method": {"name": "r²SCAN", "program": "dft", "known_error": "On alloys and other crystals with few anions or none in our tests, it missed measured formation enthalpies by 0.05 eV per atom and volumes by 1.5% on average. Its competing phases and elements may have used any of our builds. Put on one zero, their energies agreed within 0.13 meV per atom in nine of ten, but about one magnetic run in fifty ended in another state."}, "notes": ["A learned potential took the relaxation's first steps, and DFT finished it. No distortion of lower symmetry was looked for, except any that an order of spins or orbitals brings, so the crystal may be unstable against one.", "The values with spin–orbit coupling rest on a further run, with no atom moved. All the others leave it out.", "The hull is built from a list of measured and predicted phases of these elements, in the same method. Most of those were relaxed by a learned potential and then loosely by DFT, which in a few left the potential's cell as it was.", "In our tests the cohesive energies of 22 transition metals missed by 0.4 eV per atom on average, and a compound carries its elements' errors in proportion.", "The states at the Fermi level are averaged over about 0.1 eV.", "A label such as Y1 counts that element's sites, in the structure's order.", "The formation energy is relative to hcp Y (ferromagnetic in r²SCAN, unlike the real metal; the moments lower that metal by about 40 meV per Y atom), hcp Ru and fcc Au.", "Our list of phases has no other structure of this formula, so none was compared."], "structure": {"cell": {"a": 3.438, "c": 13.788}, "sites": [["Y", "2g", 0, 0, 0.1209], ["Y", "2g", 0, 0, 0.3621], ["Ru", "1c", 0.5, 0.5, 0], ["Ru", "2h", 0.5, 0.5, 0.248], ["Au", "1d", 0.5, 0.5, 0.5]], "relaxed_in": "r²SCAN", "before_relaxation": {"source": "a guess, made by putting other elements into another crystal's structure, and relaxing or resizing it with learned potentials", "space_group": "P4/mmm", "cell": {"a": 3.434, "c": 13.772}, "sites": [["Y", "2g", 0, 0, 0.1213], ["Y", "2g", 0, 0, 0.3619], ["Ru", "1c", 0.5, 0.5, 0], ["Ru", "2h", 0.5, 0.5, 0.2485], ["Au", "1d", 0.5, 0.5, 0.5]]}}, "values": {"formation_energy_eV_per_atom": -0.493, "energy_above_hull_meV_per_atom": 5, "cohesive_energy_eV_per_atom": 5.34, "band_gap_eV": 0.0, "states_at_fermi_level_per_eV_per_atom": 0.42, "unenhanced_sommerfeld_coefficient_mJ_per_K2_per_mol_of_atoms": 0.99, "density_g_per_cm3": 8.72, "volume_Å3_per_atom": 20.38, "magnetic_order": "none", "formation_energy_with_spin_orbit_eV_per_atom": -0.497, "band_gap_with_spin_orbit_eV": 0.0, "states_at_fermi_level_with_spin_orbit_per_eV_per_atom": 0.41, "dimensions_of_bonding": 3, "is_polar": false, "nearest_neighbours_Å": {"Y–Ru": 2.9, "Y–Au": 3.09}, "neighbours": {"Y1": "8 Ru (4 at 2.95 and 4 at 3.00 Å) and 6 Y (2 at 3.33 and 4 at 3.44 Å)", "Y2": "4 Ru at 2.90 Å, 4 Au at 3.09 Å and 5 Y (1 at 3.33 and 4 at 3.44 Å)", "Ru1": "8 Y at 2.95 Å and 6 Ru (2 at 3.42 and 4 at 3.44 Å)", "Ru2": "8 Y (4 at 2.90 and 4 at 3.00 Å), 5 Ru (1 at 3.42 and 4 at 3.44 Å) and 1 Au at 3.47 Å", "Au": "8 Y at 3.09 Å, 4 Au at 3.44 Å and 2 Ru at 3.47 Å"}, "lowest_mixture_of_other_formulas": [{"formula": "Y2RuAu", "space_group": "P4/mmm", "share_of_atoms": 0.5, "formation_energy_eV_per_atom": -0.671, "structure_is_from": "Alexandria"}, {"formula": "Y3Ru2", "space_group": "I4/mmm", "share_of_atoms": 0.312, "formation_energy_eV_per_atom": -0.331, "structure_is_by_analogy": true}, {"formula": "YRu2", "space_group": "P6_3/mmc", "share_of_atoms": 0.188, "formation_energy_eV_per_atom": -0.314, "structure_is_from": "the Materials Project"}], "energy_above_that_mixture_meV_per_atom": 5}, "notes_on_the_results": {"notes": ["The relaxed crystal is itself among the listed phases, one built by analogy with a form of Y₄AuZn₃.", "No lower state came from starting with parallel spins."]}, "run_times": {"relaxation_and_ground_state": ["The learned potential PET-MAD, first guess at the structure, which DFT may not use (8 atoms): 14 s on 4 vCPUs (AMD EPYC).", "r²SCAN single point, 5 runs (8 atoms): from 7 s (196 k-points, light settings) to 16 s (588 k-points) on 4 vCPUs (AMD EPYC), summing to 59 s.", "r²SCAN relaxation (8 atoms, 256 k-points, 4 steps): 17 s on 4 vCPUs (AMD EPYC).", "r²SCAN single point with band energies (8 atoms, 256 k-points, bands at 162 k-points): 8 s on 16 vCPUs (AMD EPYC).", "r²SCAN single point with density of states (8 atoms, 144 k-points, 1,152-point k-mesh for the density of states): 18 s on 4 vCPUs (AMD EPYC).", "r²SCAN+SOC single point with density of states (8 atoms, 144 k-points, 1,152-point k-mesh for the density of states): 17 s on 16 vCPUs (AMD EPYC).", "Together these used 14 vCPU-minutes."]}}